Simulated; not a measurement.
{"formula": "Sc5Rh", "space_group": "C2/m", "property": "surface energy and work function", "of": {"face": "(0 0 1)", "termination": "half a plane of Sc, with Sc at 1.42 Å and Sc at 2.63 Å beneath it as cut"}, "method": {"name": "r²SCAN on a slab", "program": "dft"}, "notes": ["The cut leaves half of one plane on each side, and a face that ends in a whole plane can have very different values.", "The cut breaks 37.3 Sc–Sc (3.16 to 3.43 Å) bonds per nm², for the two new faces together.", "The slab is bare and stoichiometric. A learned potential (PET-OMat) chose its cut and starting positions, from which r²SCAN relaxed it."], "caution": "Some of these results are doubtful; see the notes after them.", "structure": {"cell": {"a": 11.108, "b": 3.377, "c": 7.592, "beta": 111.1}, "sites": [["Sc", "2a", 0, 0, 0], ["Sc", "4i", 0.3304, 0, 0.2005], ["Sc", "4i", 0.3649, 0, 0.629], ["Rh", "2c", 0, 0, 0.5]], "relaxed_in": "r²SCAN", "starting_structure": "a calculated one from the Alexandria database", "slab": {"atoms": 24, "thickness_A": 14.2, "surface_cell": {"a": 3.38, "b": 11.11, "gamma": 90.0}}}, "values": {"surface_energy_J_per_m2": null, "work_function_eV": null}, "ground_state": {"method": "r²SCAN", "program": "dft", "energy_above_hull_meV_per_atom": 58, "magnetic_order": "antiferromagnetic"}, "notes_on_the_results": {"notes": ["The slab, or the cell that it's set against, may not have kept the crystal's state of spins and orbitals. So its figures are unreliable, and none is given as a value.", "The remaining notes are on the crystal's structure and ground state.", "DFT often gives a metal weak moments that the real one lacks, so this one's may not be real."], "on_the_method": {"known_error": "None applies, since it gives no value."}}, "run_times": {"this_property": ["The learned potential PET-OMat, first guess at the structure, which DFT may not use (12 atoms): 8 s on 4 vCPUs (Intel Xeon).", "The learned potential PET-OMat, screening and relaxations of candidate slabs, 3 runs (at most 96 atoms): from 42 s (1 face) to 3.9 min (14 faces) on 16 vCPUs, summing to 5.6 min.", "r²SCAN relaxation in a fixed cell, 6 runs (spin-polarised, cell with vacuum): from 1.8 min (12 atoms, 121 k-points, 5 steps) to 9.8 min (24 atoms, 33 k-points, 5 steps) on 16 vCPUs, summing to 35 min.", "r²SCAN single point, 9 runs (spin-polarised): from 1.7 min (24 atoms, 80 k-points, cell with vacuum) to 7.5 min (24 atoms, 64 k-points, cell with vacuum) on 16 vCPUs, summing to 35 min.", "Together these used 20 vCPU-hours.", "These runs were for 5 cuts of its faces together."]}}